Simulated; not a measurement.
{"formula": "Sr4CaO5", "space_group": "I4/m", "property": "point defect", "of": {"defect": "interstitial Sr"}, "method": {"name": "r²SCAN supercell at one k-point, searched from several starting structures in PBEsol, corrected for its size, and set against HSE06's band edges", "program": "VASP 6.6.1, with our DFT code for the band edges and the permittivity, and pydefect 0.10.1 for the correction", "known_error": "This sort of defect wasn't checked systematically, but donors' levels deeper than 0.1 eV were 0.4 eV from measured ones on average, and anion vacancies' 0.6 eV; formation energies were 0.5 eV off for Schottky and Frenkel pairs, nearly all in halides, and a like calculation of neutral oxygen vacancies was 0.8 eV off."}, "notes": ["Charges from +2 to 0 were calculated, in a supercell of 50 atoms whose images lie 9.5 Å apart. There, at one mean-value k-point, away from Γ, VASP relaxed seven defect structures with PBEsol, and then, with r²SCAN, the best at each charge that the defect held. A relaxation stops, often at its first step in the second functional, once it is predicted to gain under 4 meV more in the first or 8 meV in the second, and that gain is counted. One that runs out of steps may have up to 50 meV left. The size correction (after Kumagai and Oba) uses a static permittivity of 18 to 23 by axis.", "The remaining notes are on the crystal's structure and ground state.", "The gap in r²SCAN is typically 20 to 30% too narrow, by our tests."], "structure": {"cell": {"a": 8.044, "c": 5.101}, "sites": [["Sr", "8h", 0.2021, 0.3995, 0], ["Ca", "2a", 0, 0, 0], ["O", "2b", 0, 0, 0.5], ["O", "8h", 0.0952, 0.7102, 0]], "relaxed_in": "r²SCAN", "starting_structure": "a calculated one from the Alexandria database"}, "values": {"host_band_gap_eV": 4.89, "stable_charges": [2, 0], "further_charges_may_be_stable": true, "transition_levels": [{"charges": "+2/0", "above_valence_band_eV": 4.71, "below_conduction_band_eV": 0.18}], "formation_energy_with_fermi_level_at_valence_band_top_eV": {"+2": -1.39, "0": 8.03}, "formation_energy_with_fermi_level_in_mid_gap_eV": 3.5, "growth_for_these_energies": {"favours_the_defect": "most", "chemical_potentials_from_elements_at_0_K_eV": {"Sr": 0.0}, "in_equilibrium_with": ["the phases into which the crystal would decompose, in its place", "elemental Sr"]}, "opposite_growth": {"chemical_potentials_from_elements_at_0_K_eV": {"Sr": -4.85}, "in_equilibrium_with": ["the phases into which the crystal would decompose, in its place", "O₂ gas at 1000 K and 1 bar", "solid SrO from the Materials Project"], "adds_to_formation_energy_eV": 4.85}}, "ground_state": {"method": "r²SCAN", "program": "our DFT code", "energy_above_hull_meV_per_atom": 20, "magnetic_order": "none"}, "notes_on_the_results": {"notes": ["Aligned by the mean electrostatic potential, HSE06's valence-band top lies 0.74 eV below r²SCAN's, and its conduction-band bottom 0.32 eV above r²SCAN's, whose gap is 3.83 eV with the supercell's settings. Unless it is said below, a deep level stays put while those edges move, so its depth changes by that edge's shift.", "The level (+2/0) takes more than one electron at once, but there the charge +1 lies 0.10 eV higher by a hydrogen-like estimate, so near that a negative U isn't shown. At a charge of 0 the electron has a wide orbital made of the band's own states, so that electron's energy is counted from the conduction-band bottom, and moves with it from r²SCAN to HSE06.", "At a charge of +2, it has 4 O at 2.25 to 2.32 Å, 1 Ca at 2.70 Å and 1 Sr at 2.74 Å. At a charge of 0, it has 4 O at 2.27 to 2.35 Å, 1 Ca at 2.67 Å and 3 Sr at 2.73 Å.", "These energies put the crystal 20 meV per atom above its competing phases of other formulas, which is within the functional's error, so it is taken as level with them, which narrows the chemical potentials' range or fixes them.", "The spin isn't settled, since with two unpaired electrons the charge of 0 lies only about 0.13 eV higher than with none. No run was made at a negative charge, since the search stops where PBEsol shows no level of the defect's own for more electrons, so such a state isn't ruled out.", "O₂ is taken as no richer than at 1000 K and 1 bar, and all else is at 0 K. With the Fermi level less than 0.70 eV above the valence-band top its energy is below zero, so it would form until it had pushed the Fermi level back.", "Each charge's spin was chosen at a k-point that splits degenerate levels, and in PBEsol unless another came close there, so a higher one may be the true one. Only its likeliest places were calculated, so a lower one may have been missed. Only the nearest neighbours are listed, so longer bonds may be left out. HSE06 often makes so wide a gap too narrow, by a few tenths of an eV or, in the widest, by over 2 eV, so levels may lie further from one edge or both than is given, and one just inside the true gap may be missed. The edges' error also passes into the formation energies of charged states, and of those with a shallow or localised carrier."]}, "run_times": {"this_property": ["Our DFT code, r²SCAN single point (10 atoms, 48 k-points): 6 s on 4 vCPUs (AMD EPYC).", "Our DFT code, HSE06 single point with band energies (10 atoms, 45 k-points, bands at 2 k-points): 27 s on 16 vCPUs (AMD EPYC).", "Our DFT code, r²SCAN single point with band energies (10 atoms, 6×6×6 k-mesh, bands at 4 k-points): 10 s on 4 vCPUs (AMD EPYC).", "Our DFT code, r²SCAN DFPT Γ-point phonons, permittivity and Born charges with their ground state (10 atoms, 48 k-points, further k-points of its own for the field's response): 15 s on 16 vCPUs (AMD EPYC).", "pydefect, finite-size charge corrections, 5 runs: 2 to 3 s each on 4 vCPUs (AMD EPYC), summing to 14 s.", "Its runs, timed or not, include those on the perfect crystal, and any on an element, but not those behind its hull of competing phases."]}}